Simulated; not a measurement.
{"formula": "FeNi", "space_group": "Pmma", "property": "orbital make-up of the electronic states", "method": {"name": "r²SCAN, with Löwdin's projections of the states", "program": "our DFT code", "known_error": "In our tests on 61 crystals, our DFT code and VASP agreed within 0.05 eV on a centre and 1 point on a share nine times in ten, but another choice of orbitals often changes a share by 10 to 60% of itself, and typically moves a centre by 0.1 eV, or by 0.3 for an early metal's d and 0.7 for a metal's p."}, "notes": ["Our DFT code projects the states on free atoms' orbitals, made orthogonal by Löwdin's method, and our own script averages over energy, so counts and shares are approximate.", "A shell's centre is the mean energy of the middle 80% of its filled states, over all its element's atoms, and its marks are the means around their 10% and 90% points. Its count includes its share of the bonds, so a formally empty shell has one too.", "Energies are from the Fermi level, and states are counted down to −12 eV. A shell may have gaps between its marks, so its centre is a mean and needn't be a level. Weight in a distant band can pull a mark far out, and the centre too.", "Densities of states are of both spins, and are converged to about 5%, except beside narrow peaks and in dips. Those at the Fermi level are averaged over about 0.1 eV, so beside a steep edge they take in its tail.", "The rest of the states lies in shells that aren't named, such as most elements' outer s, or in no orbital, as between the atoms. Most metals' empty p shells aren't projected on, so their neighbours' counts and shares take in part of that weight.", "The remaining notes are on the crystal's structure and ground state.", "r²SCAN puts the magnetic metals Cr, Fe and Co too low in energy beside many of their compounds, so one that has been made can seem unstable, most of all where that element is among its competing phases.", "r²SCAN can give a metal moments that are too large, or that the real one lacks, and can choose the wrong order."], "caution": "The crystal's structure or ground state is in some doubt; see the notes after the results.", "structure": {"cell": {"a": 4.162, "b": 2.497, "c": 4.333}, "sites": [["Fe", "2e", 0.25, 0, 0.1881], ["Ni", "2f", 0.25, 0.5, 0.6799]], "relaxed_in": "r²SCAN", "starting_structure": "a calculated one from the Alexandria database"}, "values": {"filled_shells": {"Fe 3d": {"electrons_per_atom": 6.7, "centre_eV": -3.21, "lower_mark_eV": -5.2, "upper_mark_eV": -1.0}, "Ni 3d": {"electrons_per_atom": 8.8, "centre_eV": -2.41, "lower_mark_eV": -4.3, "upper_mark_eV": -1.1}}, "states_at_the_fermi_level_per_eV_per_atom": 0.51, "mean_states_per_eV_per_atom_in_ranges_from_the_fermi_level": {"−1.5 to 0 eV": 1.11, "−0.3 to 0 eV": 0.61, "0 to 0.3 eV": 0.53, "0 to 1.5 eV": 0.83}, "shares_at_the_fermi_level_percent": {"Fe 3d": 47, "Ni 3d": 31, "the rest": 22}, "states_at_the_fermi_level_per_eV_per_atom_of_its_element": {"Fe 3d": 0.48, "Ni 3d": 0.32}}, "ground_state": {"method": "r²SCAN", "program": "our DFT code", "energy_above_hull_meV_per_atom": 40, "magnetic_order": "ferromagnetic"}, "notes_on_the_results": {"notes": ["Within 1.5 eV of the Fermi level the density of states, per eV and atom and averaged over about 0.1 eV, is highest (3.20) at the lower end of that range. Within 1.5 eV of the Fermi level it is lowest (0.51) at +0.10 eV.", "The remaining notes are on the crystal's structure and ground state.", "The crystal lies 40 meV per atom above another structure of this formula, a measured one (COD 9010017) in space group P4/mmm."]}, "run_times": {"this_property": ["Our DFT code, r²SCAN single point with density of states (4 atoms, 1,008 k-points, 6,240-point k-mesh for the density of states, spin-polarised): 29 s on 16 vCPUs (AMD EPYC)."]}}